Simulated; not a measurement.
{"formula": "EuTl3", "space_group": "P6_3/mmc", "property": "magnetic ground state among collinear orders", "method": {"name": "r²SCAN", "program": "dft", "known_error": "On compounds whose moments are Eu's in our tests, it told rightly whether a magnet has a net moment or is an antiferromagnet in 40 of 65, gave a net moment to 25 of the 51 antiferromagnets, and gave moments to all 6 that have no magnetic order. Its competing phases and elements may have used one too. Put on one zero, their energies agreed within 0.13 meV per atom in nine of ten, but about one magnetic run in fifty ended in another state."}, "notes": ["The moments are spins alone, and a site's is that within a sphere whose radius is about 0.4 of its atom's shortest bond.", "The values with spin–orbit coupling rest on a further run, with no atom moved and the spins started along c. All the others leave it out.", "A real form can lie above another if it is made at high pressure or temperature. DFT can also misrank two forms, as r²SCAN puts rutile above anatase, and hcp Co above bcc.", "r²SCAN puts Eu's filled 4f levels too high, which narrows the gap of a compound of divalent Eu or closes it, and its volume can be 5% too small.", "r²SCAN can choose the wrong magnetic order in a metal."], "caution": "Some of these results are doubtful; see the notes after them.", "structure": {"cell": {"a": 7.062, "c": 5.314}, "sites": [["Eu", "2c", "1/3", "2/3", 0.25], ["Tl", "6h", 0.838, 0.676, 0.25]], "relaxed_in": "r²SCAN", "starting_structure": "a calculated one from the Materials Project"}, "values": {"magnetic_order": "antiferromagnetic", "kind_of_order_is_decided_in_this_method": true, "net_moment_μB_per_formula_unit": 0.0, "site_moments_μB": {"Eu": [6.91, -6.91]}, "with_spin_orbit": {"sizes_of_spin_moments_μB": {"Eu": 6.87}}, "without_it_on_the_same_k_points": {"sizes_of_spin_moments_μB": {"Eu": 6.92}}, "list_of_orders": [{"order": "the ground state's order (spins opposed in 2/3 of the Eu–Eu pairs at 4.86 Å and 2/3 at 7.00 Å)", "energy_meV_per_magnetic_atom": -13.5}, {"order": "spins opposed in all of the Eu–Eu pairs at 4.86 Å and none at 7.00 Å", "energy_meV_per_magnetic_atom": -12.8}, {"order": "spins opposed in half of the Eu–Eu pairs at 4.86 Å and 2/3 at 7.00 Å", "energy_meV_per_magnetic_atom": -12.7}, {"order": "spins opposed in half of the Eu–Eu pairs at 4.86 Å and none at 7.00 Å", "energy_meV_per_magnetic_atom": -10.2}, {"order": "parallel spins", "energy_meV_per_magnetic_atom": 0}]}, "ground_state": {"method": "r²SCAN", "program": "dft", "energy_above_hull_meV_per_atom": 8}, "notes_on_the_results": {"notes": ["By their coarse meshes of k-points, the list's energies can be several meV off.", "The crystal lies 8 meV per atom above another structure of this formula, one from the Materials Project in space group Pm-3m.", "Spins are opposed in 2/3 of the Eu–Eu pairs at 4.87 Å and in none at 5.31 Å. The spins form alternating (110) layers, 3.5 Å apart.", "This is the lowest state found from six collinear starts. The list's distances and energies, per Eu, are from rougher runs with fewer k-points, on the structure relaxed from parallel spins. With the two compared states relaxed and with the full k-points, this state lies 12.8 meV per Eu below parallel spins. The list leaves out further states, from −7.4 up.", "In its magnetic order, a distortion strains the crystal by up to 0.2% and shifts atoms by up to 0.01 Å, which is averaged out in the structure that is given."]}}